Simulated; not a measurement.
{"formula": "NbFe9Al2", "space_group": "P4/mmm", "property": "Bader charges", "method": {"name": "r²SCAN, with Bader's analysis of the density", "program": "our DFT code", "known_error": "In our tests on over 100 crystals, our DFT code's and VASP's mean charges of an element differed by 0.01 e in the median, and by about 0.3 e at most, in perchlorates, where our DFT code's match a calculation with all the electrons."}, "notes": ["Sites are numbered by element in the order of the structure's list, and are given only where an element's atoms differ by 0.05 e or more.", "A Bader charge is not an oxidation state: in a salt it's usually smaller, and in an alloy it also counts how the atoms share the space.", "Our own script averages the atoms' charges, and gives any maximum of the density on a bond between two like atoms of a non-metal or metalloid to those atoms.", "Electrons between the atoms, as in an electride, count as an atom's unless the density has a maximum there.", "The remaining notes are on the crystal's structure and ground state.", "r²SCAN puts the magnetic metals Cr, Fe and Co too low in energy beside many of their compounds, so one that has been made can seem unstable, most of all where that element is among its competing phases.", "r²SCAN can give a metal moments that are too large, or that the real one lacks, and can choose the wrong order."], "values": {"mean_charges_e": {"Nb": 0.87, "Fe": -0.43, "Al": 1.48}, "charges_of_unlike_sites_e": {"Fe1": -0.38, "Fe2": -0.45, "Fe3": -0.57, "Fe4": -0.35}, "mean_basin_volumes_Å3": {"Nb": 13.8, "Fe": 13.4, "Al": 7.1}}, "structure": {"cell": {"a": 3.596, "c": 11.474}, "sites": [["Nb", "1a", 0, 0, 0], ["Fe", "1c", 0.5, 0.5, 0], ["Fe", "2e", 0, 0.5, 0.5], ["Fe", "2h", 0.5, 0.5, 0.3407], ["Fe", "4i", 0, 0.5, 0.1786], ["Al", "2g", 0, 0, 0.339]], "relaxed_in": "r²SCAN", "starting_structure": "a guess, made by putting other elements into another crystal's structure, and relaxing or resizing it with learned potentials"}, "ground_state": {"method": "r²SCAN", "program": "our DFT code", "energy_above_hull_meV_per_atom": 93, "magnetic_order": "ferrimagnetic"}, "run_times": {"this_property": ["Our DFT code, r²SCAN single point with Bader charges (12 atoms, 588 k-points, spin-polarised): 40 s on 16 vCPUs (Intel Xeon)."]}}